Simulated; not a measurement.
{"formula": "SrLa2Te4", "space_group": "Cmcm", "property": "band gap", "method": {"name": "HSE06, without phonons or spin–orbit coupling, but for the values that name the coupling", "program": "dft", "known_error": "In our tests on 150 semiconductors to which it gave 1 to 4 eV, HSE06 missed the measured gap by 0.3 eV on average, and was up to about 1 eV too narrow in ionic ones."}, "notes": ["HSE06's band edges were sought on its k-mesh, at points where the ground state's bands lie at or near their edges, and where its own levels pointed to a narrower gap. So a place that symmetry doesn't fix is usually taken from those bands, and is only rough.", "The change that spin–orbit coupling makes to the gap is from HSE06 made self-consistent with it.", "In our tests on 16 gaps under 4 eV, HSE06 with the coupling was 0.2 eV narrower than measured on average, and it can be 1 eV narrower in an ionic crystal.", "Coordinates of k are in the reciprocal axes of the conventional cell."], "structure": {"cell": {"a": 4.563, "b": 15.027, "c": 15.546}, "sites": [["Sr", "4c", 0, 0.1147, 0.25], ["La", "8f", 0, 0.3655, 0.0701], ["Te", "4a", 0, 0, 0], ["Te", "4c", 0, 0.4587, 0.25], ["Te", "8f", 0, 0.2745, 0.6204]], "relaxed_in": "r²SCAN+rVV10", "starting_structure": "a calculated one from the Alexandria database"}, "values": {"band_gap_eV": 1.3, "gap_type": "indirect", "valence_top_at": "Γ", "conduction_bottom_at": "zone-boundary point k = (0, 1, 0)", "least_direct_gap_eV": 1.6, "least_direct_gap_at": "near k = (0, 0.82, 0)", "band_gap_with_spin_orbit_eV": 1.1, "least_direct_gap_with_spin_orbit_eV": 1.48}, "ground_state": {"method": "r²SCAN+rVV10", "program": "dft", "energy_above_hull_meV_per_atom": 75, "band_gap_eV": 1.08, "band_gap_with_spin_orbit_eV": 0.9, "magnetic_order": "none"}, "notes_on_the_results": {"notes": ["The remaining notes are on the crystal's structure and ground state.", "The crystal lies 75 meV per atom above another structure of this formula, one built by analogy in space group I-42d."]}, "run_times": {"this_property": ["HSE06 single point with band energies (14 atoms, 48 k-points, bands at 1 k-point): 38 s on 32 vCPUs (Intel Xeon).", "HSE06 single point with band energies (14 atoms, 12 k-points, bands at 1 k-point): 12 s on 16 vCPUs (AMD EPYC).", "HSE06+SOC single point with band energies (14 atoms, 12 k-points, bands at 1 k-point): 62 s on 32 vCPUs (AMD EPYC).", "Together these used 57 vCPU-minutes."]}}